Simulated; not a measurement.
{"formula": "In2PaBr6", "space_group": "P2_1/c", "property": "effective masses", "method": {"name": "r²SCAN+rVV10 without spin–orbit coupling or phonons, as the bare bands' conductivity masses, averaged over each edge's carriers at 300 K", "program": "The DFT code and BoltzTraP2 26.3.1"}, "notes": ["A carrier's mass is the harmonic mean over directions.", "The distance to the next band is the least at one k-point, among the states within 0.1 eV of the edge.", "A density-of-states mass is that of one band with both spins which would hold as many carriers.", "The moments are held in their order, which a real crystal may have lost at 300 K. Another order, even of nearly the same energy, can halve or double a heavy mass.", "Values are capped at 50 mₑ. A heavier mass is only rough, and the interpolation's noise can make it far too light.", "In reality an actinide's 5f bands are much changed by spin–orbit coupling and by correlation, which are left out, so the figures for any edge that is made of them are only a rough guide.", "Coordinates of k are in the reciprocal axes of the conventional cell.", "The remaining notes are on the crystal's structure and ground state.", "Few compounds of Pa have been made, so a missing competing phase is likelier than usual.", "A partly filled 5f shell has several states in r²SCAN, and a calculation can end in one that is up to 0.1 eV per atom above the lowest, with another gap and another ranking of the magnetic orders.", "r²SCAN puts the filled 5f levels of protactinium too high and the empty ones too low, so the real gap may be much wider than r²SCAN's, as it was by 1.5 to 2 eV in our tests of three dioxides.", "With spin–orbit coupling a gap in r²SCAN+rVV10 is usually too narrow, so it needn't be nearer the real one than the gap without.", "r²SCAN+rVV10 can choose the wrong magnetic order, or give one to a crystal that really has none."], "caution": "Some of these results are doubtful; see the notes after them.", "values": {"electron_mass_mₑ": 19, "electron_masses_by_direction_mₑ": {"at 11° from [10−1]": 18, "at 24° from [101]": 20, "along b": 20}, "electron_density_of_states_mass_mₑ": 8.7, "effective_density_of_conduction_states_at_300_K_per_cm3": 6.4e+20, "conduction_bottom_at": "zone-boundary point k = (0.5, 0, 0)", "distance_to_the_next_conduction_band_of_its_spin_eV": 0.0, "distance_to_the_conduction_bottom_of_the_other_spin_eV": 0.43, "hole_mass_mₑ": "over 50", "hole_masses_by_direction_mₑ": {"at 14° from the normal to the bc plane": 50, "along b": "over 50", "at 14° from c": "over 50"}, "hole_density_of_states_mass_mₑ": 11, "effective_density_of_valence_states_at_300_K_per_cm3": 8.8e+20, "valence_top_at": "Γ", "distance_to_the_next_valence_band_of_its_spin_eV": 0.0, "distance_to_the_valence_top_of_the_other_spin_eV": 1.32}, "structure": {"cell": {"a": 7.424, "b": 7.975, "c": 12.743, "beta": 124.25}, "sites": [["In", "4e", 0.2805, 0.0875, 0.7583], ["Pa", "2a", 0, 0, 0], ["Br", "4e", 0.1604, 0.0154, 0.258], ["Br", "4e", 0.2327, 0.7024, 0.0465], ["Br", "4e", 0.3565, 0.1876, 0.0434]], "relaxed_in": "r²SCAN+rVV10", "starting_structure": "a calculated one from the Alexandria database"}, "ground_state": {"method": "r²SCAN+rVV10", "program": "dft", "energy_above_hull_meV_per_atom": 0, "magnetic_order": "ferromagnetic", "kind_of_order_is_decided_in_this_method": false}, "notes_on_the_results": {"notes": ["Holes, whose edge lies at Γ: 49.9 mₑ at 14° from the normal to the bc plane, 66 along b and 100 at 14° from c, with a harmonic mean of 67. Their density-of-states mass, that of one band with both spins which would hold as many carriers as all their valleys do, is 10.8 mₑ. At the edge's own wavevector, the next band of its spin lies 0.06 eV lower. Among the states within 0.1 eV of the edge, that vertical distance falls to zero. The other spin's edge lies about 1.32 eV lower.", "The gap of these bands, 1.19 eV, is well under HSE06's, 3.18, so their edges may be other states than the real ones, or have other shapes.", "The remaining notes are on the crystal's structure and ground state.", "The crystal's relaxation moved far from the starting structure.", "The ground state's moments on protactinium are the spins alone, without the orbital moments that spin–orbit coupling brings. The real moments on protactinium, and their order, may be quite different, or they may vanish.", "The magnetic order is undecided, since the lowest states are too close to rank with confidence. The spins lie 7.4 Å or more apart and hardly couple, so they would be paramagnetic at all but the lowest temperatures.", "The gap depends on the order: in r²SCAN+rVV10 and on the same k-points, another state, with opposed spins and no net moment, has a gap that is 0.06 eV wider."], "on_the_method": {"known_error": "We have no test on magnets or on bands as narrow as its electrons' and holes', whose masses depend strongly on the functional, and whose real carriers often hop as small polarons."}}, "run_times": {"this_property": ["r²SCAN+rVV10 single point with band energies, 4 runs (18 atoms, 72 k-points, spin-polarised): from 35 s (bands at 33 k-points) to 2.9 min (bands at 320 k-points) on 16 vCPUs, summing to 6.2 min.", "BoltzTraP2, band interpolation and Boltzmann transport (18 atoms, 20 bands, 140 irreducible k-points): 5 s on 4 vCPUs (AMD EPYC).", "Together these used 1.7 vCPU-hours."]}}